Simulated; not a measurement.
{"what": "The passage of one Na atom through monolayer h-BN with no defect.", "series": ["Metals through monolayer h-BN with no defect (the metal changes)", "Na through monolayer h-BN with no defect, under biaxial tension (the strain changes)", "Na through openings in monolayer h-BN (the opening changes)", "Na through sheets with no defect (the sheet changes)"], "method": "Plane-wave PAW DFT in our DFT code, with a smooth cutoff about 510 eV, Gaussian smearing of 0.01 eV, a dipole correction and a search for lower electronic states at each minimum and top. Structures, and every value that names no other method, are from r²SCAN+rVV10 on Γ alone, at its own lattice constant. The values of HSE06+rVV10, rev-vdW-DF2, RPBE are single points at those structures, and not their own minima or saddles. HSE06's rVV10 has our DFT code's own fitted damping. RPBE has no dispersion. The periodic cell is neutral, with one guest, and the sheet free-standing, with no substrate, metal film or field. Energies are static, with no zero-point or thermal terms, and with collinear spin and no spin–orbit coupling.", "search": "The learned potential PET-MAD-S 1.6 proposed the structures: it dropped the atom on up to ten spots of each face (or of one, where they're alike) and put it at 16 random places in the sheet, all within 2.3 Å of the cell's middle, and relaxed 8 ways through, of which 2 had their minima relaxed in DFT. The minima and tops given here were then relaxed in r²SCAN+rVV10, with every atom free and the cell fixed, the tops by a climbing elastic band. The atom was also dropped on any of the usual sites that those lacked in r²SCAN+rVV10 itself. The path is the lowest over all those hops, which may be joined through copies by symmetry. Hops that looked far lower than the highest weren't climbed. No path was tried on which the atom stays behind in place of one of the sheet's, so a lower route may exist.", "lab_check": "The barriers are unchecked, as we found no measured one for a metal's passage through a known opening. Against related measurements, mostly on supported sheets or bulk crystals, r²SCAN+rVV10 missed two of our marks. Taking a top under the free atom's energy plus 0.3 eV as passable, it gave 4 of 5 reported outcomes (3 of them inferred with DFT's help), but not the only one that was blocked, Au at bilayer silica. For K on graphene it gave a binding 46% (0.46 eV) stronger, and a height just over 7% lower, than those on graphite, against marks of 25% and 7%. It met our marks on 6 bond lengths in graphene's holes (1.2% off on average; 4 are EXAFS fits of N-doped carbon powders) and on adatoms' sites and magnetism (5 of 6 right, but not Co's site).", "known_errors": "The search can miss a lower path or minimum. A second one, with other random starts and twice the effort, moved 5 of 58 random cases' barriers by over 0.1 eV: one down by 0.4 eV (53%), and four up by 8 to 14%. Another learned potential led DFT to a barrier over 0.1 eV lower in 2 of 27 (by 4 to 5%), and to such a deeper minimum in 1 of 28 (by 7% of its binding). Cells about twice as large moved 10 barriers by 0.05 eV on average (1.5% of their mean, but 45% of the smallest), and their binding energies by up to 7%, though the cases that depend most on the k-mesh weren't among them. In 4 cases VASP, on the same structures, differed by up to 0.02 eV in the barrier (at most 8%) and up to 0.13 eV in the binding energy (29% of that one).", "definitions": "A minimum counts if the guest has pulled none of the sheet's atoms from its place, or else only where no other was found. A landing is the lowest such one that an atom dropped from that side relaxed into, which can lie within the sheet, or at which the proposed paths stopped at over 0.5 Å from the middle on that side, if the way from there has the same top. A barrier is the path's top over that landing, so it leaves out the energy to get away again afterwards. The binding energy is the free atom's and the empty sheet's, less that of the deepest minimum that counts, which needn't lie on the path. A height is over the sheet's middle plane, as that lies about the atom. The solid metal is bcc Na.", "empty_sheet": {"cell": "B36N36", "unstrained_lattice_constant_A": 2.499, "faces_are_alike": true, "widest_straight_channel_radius_to_the_nuclei_A": 1.44, "buckling_A": 0.01, "cell_moment_muB": {"r²SCAN+rVV10": 0.0, "HSE06+rVV10": 0.0, "rev-vdW-DF2": 0.0, "RPBE": 0.0}, "highest_filled_and_lowest_empty_level_from_the_upper_vacuum_eV": {"r²SCAN+rVV10": [-6.04, -0.84], "HSE06+rVV10": [-6.58, -1.03]}}, "free_atom_moment_muB": {"r²SCAN+rVV10": 1.0, "HSE06+rVV10": 1.0, "rev-vdW-DF2": 1.0, "RPBE": 1.0}, "energies": {"barrier_from_above_eV": {"r²SCAN+rVV10": 9.31, "HSE06+rVV10": 9.73, "rev-vdW-DF2": 9.27, "RPBE": 9.01}, "binding_energy_eV": {"r²SCAN+rVV10": 0.14, "HSE06+rVV10": 0.14, "rev-vdW-DF2": 0.15, "RPBE": -0.02}, "top_over_the_free_atom_eV": {"r²SCAN+rVV10": 9.18, "HSE06+rVV10": 9.59, "rev-vdW-DF2": 9.11, "RPBE": 9.03}, "deepest_minimum_over_the_solid_metal_eV": {"r²SCAN+rVV10": 0.99}, "top_over_the_solid_metal_eV": {"r²SCAN+rVV10": 10.31}}, "agreement": {"barrier_from_above": "The 4 functionals span 0.72 eV (8% of r²SCAN+rVV10's value), and agree on the sign.", "binding_energy": "The 4 functionals span 0.17 eV (121% of r²SCAN+rVV10's value), and differ in sign.", "top_over_the_free_atom": "The 4 functionals span 0.56 eV (6% of r²SCAN+rVV10's value), and agree on the sign."}, "rates": {"about": "log₁₀ of the passages a second of an atom at the upper landing, by Arrhenius's law with an assumed, and not calculated, attempt frequency of 10¹³ per second. It leaves out getting away on the far side, and the atom's leaving by easier ways.", "at_100_C": {"r²SCAN+rVV10": -112.7, "HSE06+rVV10": -118.4, "rev-vdW-DF2": -112.2, "RPBE": -108.7, "spread_in_decades": 9.7}, "at_400_C": {"r²SCAN+rVV10": -56.7, "HSE06+rVV10": -59.8, "rev-vdW-DF2": -56.4, "RPBE": -54.5, "spread_in_decades": 5.4}}, "landing_from_above": {"height_A": 3.68, "nearest_neighbours_A": {"N": [3.79], "B": [3.84, 3.95]}, "guest_hirshfeld_moment_muB": 0.83, "guest_bader_charge_e": 0.1, "largest_move_of_a_sheet_atom_A": 0.02, "cell_moment_muB": {"r²SCAN+rVV10": 1.0, "HSE06+rVV10": 1.0, "rev-vdW-DF2": 1.0, "RPBE": 1.0}, "highest_filled_and_lowest_empty_level_from_the_upper_vacuum_eV": {"r²SCAN+rVV10": [-3.11, -1.89], "HSE06+rVV10": [-3.21, -1.83]}}, "top_of_the_path": {"height_A": -0.02, "nearest_neighbours_A": {"N": [1.95, 2.1, 2.1, 2.5, 2.5], "B": [2.06, 2.25, 2.25, 2.52, 2.52]}, "guest_hirshfeld_moment_muB": 0.04, "guest_bader_charge_e": 0.83, "sheet_bonds_opened": ["B–N from 1.44 to 4.00 Å"], "largest_move_of_a_sheet_atom_A": 1.75, "cell_moment_muB": {"r²SCAN+rVV10": 1.0, "HSE06+rVV10": 1.0, "rev-vdW-DF2": 1.0, "RPBE": 1.0}, "highest_filled_and_lowest_empty_level_from_the_upper_vacuum_eV": {"r²SCAN+rVV10": [-5.13, -2.94], "HSE06+rVV10": [-5.78, -2.69]}, "energy_of_bending_the_sheet_alone_eV": 10.34}, "path": {"about": "From above to below, in r²SCAN+rVV10. Energies count from the landing from above, and the images' include the smearing's entropy.", "steps": [{"minimum_eV": 0.0, "height_A": 3.68, "nearest_neighbours_A": {"N": [3.79], "B": [3.84, 3.95]}}, {"hop": "climbed", "top_eV": 9.31, "images_height_A": [3.68, 3.43, 2.33, 1.85, -0.02, -1.85, -2.62, -3.51, -3.68], "images_eV": [0.0, 0.04, 0.74, 4.75, 9.31, 5.49, 0.3, 0.02, 0.0], "images_cell_moment_muB": [1.0, 1.0, 1.0, 1.0, 1.0, 1.0, 1.0, 1.0, 1.0]}, {"minimum_eV": 0.0, "height_A": -3.68, "nearest_neighbours_A": {"N": [3.79], "B": [3.84, 3.95]}}]}, "structures": {"about": "Cartesian positions in Å, from r²SCAN+rVV10, of the guest and of 24 of the sheet's atoms about its way.", "cell": [[14.996, 0.0, 0.0], [-7.498, 12.987, 0.0], [0.0, 0.0, 14.0]], "empty": ["B 0.00 1.44 0.00", "N 1.25 0.72 0.00", "B -1.25 3.61 0.00", "N 0.00 2.89 0.00", "B 2.50 -2.89 0.00", "B 1.25 -0.72 0.00", "N 2.50 -1.44 0.00", "B 2.50 1.44 0.00", "N 3.75 0.72 0.00", "B 1.25 3.61 0.00", "N 2.50 2.89 0.00", "B 3.75 -0.72 0.00", "N -3.75 0.72 0.00", "B -2.50 -2.89 0.00", "N -1.25 -3.61 0.00", "B -3.75 -0.72 0.00", "N -2.50 -1.44 0.00", "B -2.50 1.44 0.00", "N -1.25 0.72 0.00", "N -2.50 2.89 0.00", "B 0.00 -2.89 0.00", "N 1.25 -3.61 0.00", "B -1.25 -0.72 0.00", "N 0.00 -1.44 0.00"], "landing_from_above": ["Na -0.42 0.45 3.67", "B 0.00 1.44 -0.02", "N 1.25 0.72 -0.02", "B -1.25 3.61 -0.01", "N 0.00 2.89 -0.01", "B 2.50 -2.89 0.00", "B 1.25 -0.72 -0.01", "N 2.50 -1.44 -0.01", "B 2.50 1.44 -0.01", "N 3.75 0.72 0.00", "B 1.25 3.61 -0.01", "N 2.50 2.89 -0.01", "B 3.75 -0.72 0.00", "N -3.75 0.72 -0.01", "B -2.50 -2.89 0.00", "N -1.25 -3.61 0.00", "B -3.75 -0.72 0.00", "N -2.50 -1.44 -0.01", "B -2.50 1.44 -0.01", "N -1.25 0.72 -0.02", "N -2.50 2.89 -0.01", "B 0.00 -2.89 0.00", "N 1.25 -3.61 0.00", "B -1.25 -0.72 -0.02", "N 0.00 -1.44 -0.01"], "top_of_the_path": ["Na -0.55 1.13 -0.05", "B 0.63 1.81 -1.59", "N 1.34 0.73 -0.87", "B -1.23 3.54 -0.26", "N 0.05 2.97 -0.87", "B 2.47 -2.86 -0.04", "B 1.20 -0.67 -0.26", "N 2.46 -1.41 -0.19", "B 2.58 1.45 -0.56", "N 3.77 0.73 -0.29", "B 1.30 3.67 -0.56", "N 2.54 2.91 -0.56", "B 3.73 -0.72 -0.23", "N -3.84 0.68 0.57", "B -2.54 -2.90 0.32", "N -1.25 -3.57 0.25", "B -3.83 -0.77 0.52", "N -2.58 -1.50 0.57", "B -2.58 1.32 0.90", "N -1.57 0.54 1.50", "N -2.40 2.77 0.26", "B -0.02 -2.80 0.20", "N 1.22 -3.56 0.07", "B -1.40 -0.73 0.90", "N -0.05 -1.30 0.26"]}, "run_times": ["relaxation with r²SCAN+rVV10 in our DFT code (2 atoms): 4 s on 8 vCPUs (AMD EPYC).", "starting structures, relaxed by the learned potential PET-MAD-S 1.6 (72 atoms): 69 s on 4 vCPUs (AMD EPYC).", "r²SCAN+rVV10 relaxations in our DFT code, with searches for lower electronic states, 8 runs (72 to 73 atoms): 25 to 136 s each on 16 vCPUs (AMD EPYC).", "a search for resting places and paths, by the learned potential PET-MAD-S 1.6 (73 atoms): 817 s on 8 vCPUs (AMD EPYC).", "r²SCAN+rVV10 climbing elastic band in our DFT code, with a search for lower electronic states at its top, 2 runs (73 atoms): 642 to 788 s each on 16 vCPUs (AMD EPYC).", "single points in our DFT code, with searches for lower electronic states, by r²SCAN+rVV10, rev-vdW-DF2, RPBE, 4 runs (1 to 73 atoms): 56 to 99 s each on 16 vCPUs (AMD EPYC).", "HSE06+rVV10 single point in our DFT code, started from r²SCAN+rVV10's, with searches for lower electronic states, 4 runs (1 to 73 atoms): 15 to 20 s each on one H200.", "single points in our DFT code, with searches for lower electronic states, by r²SCAN+rVV10 (72 atoms): 80 s on 16 vCPUs (AMD EPYC).", "r²SCAN+rVV10 relaxation of the solid metal in our DFT code (1 atoms): 18 s on 8 vCPUs (AMD EPYC)."]}